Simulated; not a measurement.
{"formula": "Sr2ScNpS6", "space_group": "P2_1/c", "property": "magnetic ground state among collinear orders", "method": {"name": "r²SCAN", "program": "dft", "known_error": "On compounds of Ce, Yb and the actinides in our tests, it told rightly whether a magnet has a net moment or is an antiferromagnet in 29 of 41, and gave moments to 30 of 43 that have no magnetic order."}, "notes": ["The moments are spins alone, and a site's is that within a sphere whose radius is about 0.4 of its atom's shortest bond.", "A label such as S1 counts that element's sites, in the structure's order.", "The values with spin–orbit coupling rest on a further run, with no atom moved and the spins started along c. All the others leave it out. A small change in an actinide's spin doesn't show that the coupling matters little.", "A partly filled 5f shell has several states in r²SCAN, and a calculation can end in one that is up to 0.1 eV per atom above the lowest, with another gap and another ranking of the magnetic orders.", "The moments on neptunium are the spins alone, without the orbital moment, which opposes the spin and is usually as large or larger. The real moments on neptunium, and their order, may be quite different, or they may vanish.", "The fillings of the 5f orbitals in these states weren't compared, so some of the difference between them may not be a coupling of the spins.", "r²SCAN puts the filled 5f levels of neptunium too high and the empty ones too low, so the real gap may be much wider than r²SCAN's.", "With spin–orbit coupling a gap in r²SCAN is usually too narrow, so it needn't be nearer the real one than the gap without."], "caution": "Some of these results are doubtful; see the notes after them.", "structure": {"cell": {"a": 6.801, "b": 7.277, "c": 11.96, "beta": 124.2}, "sites": [["Sr", "4e", 0.2228, 0.0792, 0.7487], ["Sc", "2a", 0, 0, 0], ["Np", "2d", 0.5, 0, 0.5], ["S", "4e", 0.1393, 0.1974, 0.4478], ["S", "4e", 0.2549, 0.6948, 0.4484], ["S", "4e", 0.3497, 0.0258, 0.2481]], "relaxed_in": "r²SCAN", "starting_structure": "a calculated one from the Alexandria database"}, "values": {"magnetic_order": "antiferromagnetic", "kind_of_order_is_decided_in_this_method": true, "net_moment_μB_per_formula_unit": 0.0, "site_moments_μB": {"Np": [2.33, -2.33], "S1": [0.07, -0.07], "S2": [0.05, -0.05], "S3": [0.07, -0.07]}, "with_spin_orbit": {"sizes_of_spin_moments_μB": {"Np": 2.14}}, "without_it_on_the_same_k_points": {"sizes_of_spin_moments_μB": {"Np": 2.33}}, "list_of_orders": [{"order": "the ground state's order (spins opposed in all of the Np–Np pairs at 6.85 Å, half at 7.02 Å and all at 7.24 Å)", "energy_meV_per_magnetic_atom": -16.7}, {"order": "spins opposed in none of the Np–Np pairs at 6.85 Å, half at 7.02 Å and all at 7.24 Å", "energy_meV_per_magnetic_atom": -13.9}, {"order": "spins opposed in all of the Np–Np pairs at 6.85 Å, half at 7.02 Å and none at 7.24 Å", "energy_meV_per_magnetic_atom": -12.2}, {"order": "spins opposed in none of the Np–Np pairs at 6.85 Å, half at 7.02 Å and none at 7.24 Å", "energy_meV_per_magnetic_atom": -0.9}, {"order": "parallel spins", "energy_meV_per_magnetic_atom": 0}]}, "ground_state": {"method": "r²SCAN", "program": "dft", "energy_above_hull_meV_per_atom": 68}, "notes_on_the_results": {"notes": ["By their coarse meshes of k-points, the list's energies can be several meV off.", "Spins are opposed in all of the Np–Np pairs at 6.80 Å and in half at 7.00 Å. The spins form alternating (1 1 −1) layers, 5.0 Å apart. With its spins parallel, the net moment is 2.00 μB per formula unit, which counts the spin outside the spheres too.", "This is the lowest state found from nine collinear starts. The list's distances and energies, per Np, are from rougher runs with fewer k-points, on the structure relaxed from parallel spins. With the two compared states relaxed and with the full k-points, this state lies 36 meV per Np below parallel spins. The list leaves out further states, from −4.0 up.", "The ground state's band edges weren't searched for again with spin–orbit coupling, so its gap with that may be too wide."]}}